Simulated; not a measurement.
{"formula": "Li4CrTaO6", "space_group": "C2", "property": "refractive index and optical absorption", "method": {"name": "r²SCAN+U by independent particles, moved to HSE06's gap, without excitons, local fields, phonons or spin–orbit coupling", "program": "dft", "known_error": "We have no test on magnets, and in our tests on 54 other crystals with direct gaps over 1.2 eV, it missed the refractive index measured below the gap by 3% on average."}, "notes": ["In a magnet one shift for all transitions is crude, and those within an ion's own shell, which colour many such crystals, are missing.", "The onsets share the error of HSE06's gap. In our tests on 44 magnetic insulators of 3d metals, HSE06 missed the measured gap, mostly an edge of absorption, by 0.7 eV on average, and was usually too wide.", "The remaining notes are on the crystal's structure and ground state.", "In our tests on oxides, the gap in r²SCAN with a U missed measured ones by 0.5 eV on average, and was about as often too wide as too narrow.", "r²SCAN+U can choose the wrong magnetic order, or give one to a crystal that really has none."], "caution": "The crystal's structure or ground state is in some doubt; see the notes after the results.", "values": {"refractive_index_at_long_wavelengths": 1.95, "electronic_permittivity": 3.81, "refractive_index_at_589_nm": 1.99, "refractive_index_at_589_nm_by_polarisation": {"perpendicular to the ab plane": 1.92, "along b": 2.01, "along a": 2.02}, "birefringence_at_long_wavelengths": 0.089, "birefringence_at_589_nm": 0.098, "abbe_number": 38, "onset_of_direct_absorption_at_1_per_μm_eV": 5.02, "onset_above_band_gap_eV": 0.16, "onset_of_direct_absorption_at_10_per_μm_eV": 5.15, "direct_absorption_at_589_nm_per_μm": 0, "efficiency_of_an_ideal_solar_cell_0.5_μm_thick_by_direct_absorption_percent": 0.0}, "structure": {"cell": {"a": 5.108, "b": 8.842, "c": 5.108, "beta": 109.46}, "sites": [["Li", "2a", 0, 0, 0], ["Li", "2a", 0, 0.3168, 0], ["Li", "2a", 0, 0.6754, 0], ["Li", "2b", 0, 0.1611, 0.5], ["Cr", "2b", 0, 0.8292, 0.5], ["Ta", "2b", 0, 0.4951, 0.5], ["O", "4c", 0.2249, 0.6612, 0.7339], ["O", "4c", 0.2465, 0.4861, 0.2709], ["O", "4c", 0.2481, 0.8386, 0.2691]], "relaxed_in": "r²SCAN+U (U = 1 eV on Cr)", "starting_structure": "a calculated one from the Open Quantum Materials Database"}, "ground_state": {"method": "r²SCAN+U", "program": "dft", "energy_above_hull_meV_per_atom": 11, "magnetic_order": "antiferromagnetic", "kind_of_order_is_decided_in_this_method": false}, "notes_on_the_results": {"notes": ["Every transition is moved up by 1.31 eV, which makes the least direct gap 4.87 eV, as in HSE06. That is also its band gap, to within 0.02 eV.", "The transition across r²SCAN+U's least direct gap is forbidden or nearly so: its Kane energy 2|p|²/m is under 0.01 eV. The first transition at that point whose mean Kane energy is 1 eV or more lies 2.09 eV higher.", "The polarisations' onsets lie close together: their spread, from where one reaches 1 per μm to where all do, is 0.04 eV.", "Up to 12 eV, the mean ε₂, smoothed by 0.1 eV, has peaks of 0.95 at 5.2 eV and 6.2 at 7.3 eV.", "The remaining notes are on the crystal's structure and ground state.", "The magnetic order is undecided, since the lowest states are too close to rank with confidence.", "The gap depends on the order: in r²SCAN+U and on the same k-points, another state, with a net moment of 3.0 μB per formula unit, has a gap that is 0.24 eV narrower."]}, "run_times": {"this_property": ["HSE06 single point with band energies (24 atoms, 30 k-points, bands at 7 k-points, spin-polarised): 38 s on 16 vCPUs (AMD EPYC).", "r²SCAN+U single point with independent-particle optics (24 atoms, 225 k-points, 151 bands, k·p interpolation between the k-points, spin-polarised): 80 s on 16 vCPUs (AMD EPYC).", "r²SCAN+U single point with independent-particle optics (24 atoms, 225 k-points, 1 k-point for the optics, 56 empty bands, spin-polarised): 42 s on 16 vCPUs (AMD EPYC).", "Together these used 43 vCPU-minutes."]}}